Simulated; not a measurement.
{"formula": "TaPd4Cu", "space_group": "C2/m", "property": "optical response and colour of a metal", "method": {"name": "r²SCAN", "program": "dft", "known_error": "In our tests on 21 metals, its reflectance near 633 nm missed the measured one by 4 percentage points in the median, but by 19 to 28 in copper, TiN and AuAl₂, and in an earlier test by 38 in VN."}, "notes": ["The spectrum is that of independent particles, without local fields or spin–orbit coupling. The free electrons' damping isn't calculated, but taken as 0.1 eV. The transitions between bands are smeared by 0.1 eV, and their lifetimes, which would smooth peaks and dips, are left out.", "A reflectance is a flat surface's at normal incidence, and the colour is that of its mirror reflection in daylight. They and ε are means over polarisations. The film is free-standing and has that mean ε, and the sunlight is AM1.5G. The sphere is far smaller than the wavelength, and a value for a range is a mean over photon energy. The dip is the lowest clear local minimum from 390 to 750 nm, and its place is only rough.", "The lowest plasmon is taken as the first energy at which ε₁ rises through zero with an ε₂ under 2, or under 5 if that zero is sharp."], "structure": {"cell": {"a": 9.18, "b": 3.625, "c": 5.613, "beta": 108.93}, "sites": [["Ta", "2a", 0, 0, 0], ["Pd", "4i", 0.3382, 0, 0.1721], ["Pd", "4i", 0.3462, 0, 0.6691], ["Cu", "2c", 0, 0, 0.5]], "relaxed_in": "r²SCAN", "starting_structure": "a calculated one from the Alexandria database"}, "values": {"unscreened_plasma_energy_of_free_electrons_eV": 4.15, "least_unscreened_plasma_energy_over_polarisations_eV": 3.93, "polarisation_of_plasmon_and_onset": "none, as they are those of the mean ε", "lowest_plasmon_eV": null, "interband_onset_eV": null, "reflectance_percent": {"450 nm": 53, "550 nm": 56, "633 nm": 58, "650 nm": 58}, "permittivity_at_633_nm": {"ε1": 5.4, "ε2": 29}, "dip_in_reflectance": {"wavelength_nm": 480, "reflectance_percent": 53}, "interband_ε2": {"0.5 eV": 35, "0.75 eV": 32, "1 eV": 31, "1.25 eV": 28, "1.5 eV": 29, "2 eV": 29, "3 eV": 24, "5 eV": 7.6}, "colour_CIELAB": {"L*": 80, "a*": 1, "b*": 3, "C*": 3}, "sunlight_absorbed_by_an_opaque_piece_percent": 43, "daylight_through_a_10_nm_film_percent": 17, "width_of_hyperbolic_range_eV": 0.0, "absorption_of_a_small_sphere_in_water_um2_per_um3": {"400 to 700 nm": 10, "700 to 1350 nm": 3.9}, "mean_interband_ε2_from_800_to_2500_nm": 31}, "ground_state": {"method": "r²SCAN", "program": "dft", "energy_above_hull_meV_per_atom": 26, "magnetic_order": "none"}, "notes_on_the_results": {"notes": ["The free electrons' plasma energy is 4.15 eV (4.3 along b, 4.2 at 4° from c and 3.9 nearly perpendicular to the bc plane). The mean ε₁ first rises through zero at 0.75 eV, but with an ε₂ of 36 that is too damped to count as a plasmon. The mean ε has no plasmon up to 24 eV.", "The mean ε₂ of the transitions between bands is already over 1 at 0.3 eV, the lowest energy that is looked at, so no onset is given.", "At 633 nm, by axis, ε is −3.9 + 29i along c, 8.6 + 28i along b and 12 + 30i perpendicular to the bc plane. Depending on the polarisation, the reflectance runs from 56 to 62%, a contrast of 6 points.", "The absorption of a small sphere of it in water has no strong, clear peak between 0.5 and 5 eV, but rises to 70 μm² per μm³ by 5 eV. The sphere's plasmon needs ε₁ near −3.5 and a small ε₂.", "From 1.72 eV to 3.27 eV, ε₁ is negative for one polarisation and positive for another, and that is the widest of several such stretches. But to count as hyperbolic it has to be larger in size than ε₂ in both, and no such range is 0.05 eV wide. Within that stretch it comes nearest at 3.04 eV, where ε is −2.9 + 19i at 30° from c and 3.5 + 24i along b."]}, "run_times": {"this_property": ["r²SCAN single point with independent-particle optics (6 atoms, 672 k-points, 336-point k-mesh for the optics, 106 bands, k·p interpolation between the k-points): 1.7 min on 4 vCPUs (AMD EPYC)."]}}